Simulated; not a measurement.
{"formula": "Ag8Zn3Al2", "space_group": "C2/m", "property": "optical response and colour of a metal", "method": {"name": "r²SCAN", "program": "dft", "known_error": "In our tests on 21 metals, its reflectance near 633 nm missed the measured one by 4 percentage points in the median, but by 19 to 28 in copper, TiN and AuAl₂, and in an earlier test by 38 in VN."}, "notes": ["The spectrum is that of independent particles, without local fields or spin–orbit coupling. The free electrons' damping isn't calculated, but taken as 0.1 eV. The transitions between bands are smeared by 0.1 eV, and their lifetimes, which would smooth peaks and dips, are left out.", "A reflectance is a flat surface's at normal incidence, and the colour is that of its mirror reflection in daylight. They and ε are means over polarisations. The film is free-standing and has that mean ε, and the sunlight is AM1.5G. The sphere is far smaller than the wavelength, and a value for a range is a mean over photon energy.", "r²SCAN puts the filled d bands of Ag too high, so any transitions from them begin too low, in a true metal by some tenths of an eV.", "The lowest plasmon is taken as the first energy at which ε₁ rises through zero with an ε₂ under 2, or under 5 if that zero is sharp. The strongest peak of energy loss can lie far higher."], "structure": {"cell": {"a": 11.325, "b": 7.455, "c": 5.412, "beta": 99.35}, "sites": [["Ag", "4i", 0.1971, 0, 0.2987], ["Ag", "4i", 0.4107, 0, 0.6356], ["Ag", "8j", 0.1211, 0.3113, 0.9241], ["Zn", "2a", 0, 0, 0], ["Zn", "4h", 0, 0.173, 0.5], ["Al", "4i", 0.1972, 0, 0.779]], "relaxed_in": "r²SCAN", "starting_structure": "a calculated one from the Alexandria database"}, "values": {"unscreened_plasma_energy_of_free_electrons_eV": 5.36, "least_unscreened_plasma_energy_over_polarisations_eV": 5.02, "polarisation_of_plasmon_and_onset": "in the direction in which the crystal conducts best", "lowest_plasmon_eV": 7.56, "interband_onset_eV": null, "reflectance_percent": {"450 nm": 67, "550 nm": 68, "633 nm": 71, "650 nm": 72}, "permittivity_at_633_nm": {"ε1": -14, "ε2": 15}, "interband_ε2": {"0.5 eV": 108, "0.75 eV": 64, "1 eV": 50, "1.25 eV": 35, "1.5 eV": 25, "2 eV": 15, "3 eV": 8.6, "5 eV": 3.7}, "plasmonic_quality_−ε1/ε2_at_633_nm": 0.92, "colour_CIELAB": {"L*": 86, "a*": 1, "b*": 2, "C*": 2}, "sunlight_absorbed_by_an_opaque_piece_percent": 26, "daylight_through_a_10_nm_film_percent": 26, "width_of_hyperbolic_range_eV": 0.0, "absorption_of_a_small_sphere_in_water_um2_per_um3": {"400 to 700 nm": 17, "700 to 1350 nm": 3.2}, "mean_interband_ε2_from_800_to_2500_nm": 51}, "ground_state": {"method": "r²SCAN", "program": "dft", "energy_above_hull_meV_per_atom": 85, "magnetic_order": "none"}, "notes_on_the_results": {"notes": ["The free electrons' plasma energy is 5.36 eV (5.8 at 20° from a, 5.2 along b and 5.0 at 11° from c). The plasmon is given for light polarised in the direction in which the crystal conducts best. With the transitions between bands, the lowest plasmon lies at 7.56 eV, where that polarisation's ε₁ rises through zero and ε₂, with the free electrons' part, is 1.9.", "For light polarised in the direction in which the crystal conducts best, the ε₂ of the transitions between bands is already over 1 at 0.3 eV, the lowest energy that is looked at, so no onset is given. A clear window, in which it stays under 1 just above the plasmon, is looked for only where the plasmon lies under 5 eV.", "At 633 nm, by axis, ε is −19 + 13i at 20° from a, −17 + 15i along b and −5.5 + 18i at 11° from c. Depending on the polarisation, the reflectance runs from 59 to 79%, a contrast of 20 points.", "The absorption of a small sphere of it in water has no strong, clear peak between 0.5 and 5 eV, but rises to 136 μm² per μm³ by 5 eV. The sphere's plasmon needs ε₁ near −3.5 and a small ε₂.", "From 7.56 eV to 8 eV, the highest that is looked at, ε₁ is negative for one polarisation and positive for another. But to count as hyperbolic it has to be larger in size than ε₂ in both, and no such range is 0.05 eV wide. Within that stretch it comes nearest at 7.99 eV, where ε is −0.24 + 1.8i along c and 0.13 + 2.0i perpendicular to the bc plane."]}, "run_times": {"this_property": ["r²SCAN single point with independent-particle optics (13 atoms, 288 k-points, 167 bands, k·p interpolation between the k-points): 92 s on 16 vCPUs (Intel Xeon)."]}}